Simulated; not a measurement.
{"formula": "Pb2HgO2Cl2", "space_group": "C2/m", "property": "dielectric response", "method": {"name": "r²SCAN perturbation theory for the field, and r²SCAN+rVV10 finite displacements for the vibrations, at 0 K", "program": "dft", "known_error": "In our tests of r²SCAN on salts of Pb or Bi, without spin–orbit coupling, the static permittivity was typically 17% from the measured one and up to 68% (12 crystals), and no electronic permittivity under 10 was compared with a measurement."}, "notes": ["The indices and the reflectance, at normal incidence, hold well below the gap and above the vibrations, and the polarisability is by Clausius and Mossotti's relation. A single permittivity is a mean over directions, and the single index and the reflectance follow from the mean electronic permittivity. The principal indices are listed lowest first, and the birefringence is their spread.", "Tensors have x along a and y in the plane of a and b, and a Born tensor is that of the atom at its site's listed position, with a row for each direction of the field.", "The listed frequencies are harmonic, at Γ and transverse, with each degenerate set given once. Stability away from Γ wasn't calculated.", "The remaining notes are on the crystal's structure and ground state.", "The gap in r²SCAN+rVV10 is typically 20 to 30% too narrow, by our tests.", "With spin–orbit coupling a gap in r²SCAN+rVV10 is usually too narrow, so it needn't be nearer the real one than the gap without."], "structure": {"cell": {"a": 11.723, "b": 3.907, "c": 7.841, "beta": 123.06}, "sites": [["Pb", "4i", 0.18, 0, 0.753], ["Hg", "2a", 0, 0, 0], ["O", "4i", 0.1933, 0, 0.0653], ["Cl", "4i", 0.4314, 0, 0.662]], "relaxed_in": "r²SCAN+rVV10", "starting_structure": "a calculated one from the Materials Project"}, "values": {"static_permittivity": 28.0, "electronic_permittivity": 4.96, "ionic_permittivity": 23.0, "refractive_index": 2.23, "principal_refractive_indices": [2.184, 2.239, 2.254], "birefringence": 0.069, "reflectance_below_the_gap": 0.144, "electronic_polarisability_Å3_per_formula_unit": 20.4, "static_permittivity_tensor": [[39.8, 0, 3.2], [0, 26.8, 0], [3.2, 0, 17.4]], "electronic_permittivity_tensor": [[5.07, 0, -0.05], [0, 5.01, 0], [-0.05, 0, 4.78]], "born_charges_e": [{"site": "Pb", "mean": 3.23, "tensor": [[2.72, 0, -0.15], [0, 3.7, 0], [-0.2, 0, 3.27]]}, {"site": "Hg", "mean": 2.14, "tensor": [[3.25, 0, 0.04], [0, 1.42, 0], [0.1, 0, 1.74]]}, {"site": "O", "mean": -2.42, "tensor": [[-2.38, 0, -0.07], [0, -2.57, 0], [0, 0, -2.32]]}, {"site": "Cl", "mean": -1.88, "tensor": [[-1.96, 0, 0.2], [0, -1.83, 0], [0.15, 0, -1.83]]}], "infrared_active_frequencies_cm-1": [49, 56, 75, 102, 118, 128, 284, 368, 560], "permittivity_that_each_adds": [10.9, 2.91, 1.44, 3.33, 2.41, 0.22, 1.02, 0.51, 0.26], "other_optical_frequencies_cm-1": [55, 59, 85, 115, 122, 142, 297, 309, 540], "highest_polar_longitudinal_frequency_cm-1": 604}, "ground_state": {"method": "r²SCAN+rVV10", "program": "dft", "energy_above_hull_meV_per_atom": 0, "magnetic_order": "none"}, "notes_on_the_results": {"notes": ["Light that passes straight through the layers has indices of 2.239 and 2.252, which differ by 0.012.", "For a field straight across the layers the static permittivity is 17.4. Of the 23.0 that the ions add to the mean permittivity, 10.9 comes from the vibration at 49 cm⁻¹ (kinetic energy 83% Cl and 10% Pb), 3.33 from that at 102 cm⁻¹ (80% Cl and 18% Hg) and 2.91 from that at 56 cm⁻¹ (54% Hg and 39% Pb). The polar vibrations' mean frequency, weighted by what each adds and taken over inverse squares, is 61 cm⁻¹.", "The lowest optical vibration's kinetic energy is 83% Cl and 10% Pb, and the highest one's 89% O and 10% Hg.", "The structure's symmetry forbids piezoelectricity."]}, "run_times": {"this_property": ["r²SCAN+rVV10 finite-difference Γ-point phonons with their ground state (7 atoms, 108 k-points): 31 s on 16 vCPUs (AMD EPYC).", "r²SCAN DFPT permittivity and Born charges with their ground state (7 atoms, 108 k-points, further k-points of its own for the field's response): 12 s on 16 vCPUs (AMD EPYC).", "Together these used 11 vCPU-minutes."]}}